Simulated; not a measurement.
{"formula": "CuGaSe2", "space_group": "I-42d", "property": "the elastic constants, and the bulk, shear and Young's moduli", "method": {"name": "small strains, starting from the crystal as relaxed in revTPSS", "program": "VASP 6.6.1", "run_in": "revTPSS", "as_run": ["VASP strained the relaxed crystal, in revTPSS."], "in_general": "The cell is strained slightly along each independent direction, its atoms are relaxed, and the elastic constants are read from the stresses, in the ground state's own method and magnetic order. The moduli are Hill's means for a dense polycrystal at 0 K. They say how a perfect crystal gives at first, and nothing of when it yields or breaks. Our DFT code, VASP or ABINIT gives the forces and stresses, and our own scripts fit the constants to them. Outside our DFT code they also relax the atoms, and they correct VASP's stress for its cutoff."}, "notes": ["VASP strained the relaxed crystal, in revTPSS."], "structure": {"cell": {"a": 5.608, "c": 11.12}, "sites": [["Cu", "4a", 0, 0, 0], ["Ga", "4b", 0, 0, 0.5], ["Se", "8d", 0.244, 0.25, 0.125]], "relaxed_in": "revTPSS", "starting_structure": "a measured one from the Crystallography Open Database"}, "values": {"bulk_modulus_in_GPa": 67, "shear_modulus_in_GPa": 28, "Young's_modulus_in_GPa": 74}, "notes_on_the_results": {"notes": ["Elastic constants in GPa (atoms relaxed under strains of about 1%, x along a and y in the plane of a and b): C₁₁ = 90.0, C₁₂ = 55.2, C₁₃ = 55.4, C₃₃ = 89.8, C₄₄ = 38.4, C₆₆ = 39.3.", "A polycrystal, by Hill's mean: bulk modulus 66.9 GPa, shear modulus 28.0 GPa, Young's modulus 73.8 GPa, Poisson's ratio 0.32."]}, "run_times": {"this_calculation": ["The learned potential PET-OMat, finite-difference Hessian to precondition DFT's relaxation, 4 runs (8 atoms): 14 to 15 s each on 4 vCPUs (AMD EPYC), summing to 59 s.", "VASP, revTPSS relaxation in a fixed cell for the elastic constants, 4 runs (8 atoms, 12×12×12 k-mesh, 3 steps): 9.2 to 13 min each on 32 vCPUs (AMD EPYC), summing to 43 min.", "Together these used 23 vCPU-hours."]}}